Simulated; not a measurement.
{"formula": "Sr2ZnRhO6", "space_group": "R-3", "property": "magnetocrystalline anisotropy and orbital moments", "method": {"name": "r²SCAN with spin–orbit coupling, in the projected form, by second variation", "program": "dft", "known_error": "Our tests hardly cover such a crystal, and so don't give its error. r²SCAN has no unique form for spins that can tilt. On 60 random magnets with small cells, in the DFT code but with older PAW data and coarser k-meshes, the spin–orbit part in its multicollinear form, which we trust less, differed from the projected form's by a median of 21%, and had the other sign for 6. In the projected form, second variation came within 10% of self-consistent runs for 56 of the 58 of those that had both."}, "notes": ["With 4d and 5d ions we have set three insulators against measurements, whose sizes are uncertain by a factor of two or three. For SrRu₂O₆ and NaOsO₃ r²SCAN gave the measured easy axis, but a smaller size, by up to about five times, or fifteen with canting left out. For (NH₄)₂ReF₆, with rubidium standing in for its ammonium, it gave about twice the size that a powder's susceptibility suggests, and the other sign.", "The anisotropy is for 0 K, and includes the dipolar energy. We haven't tested the orbital moments against measurements.", "The remaining notes are on the crystal's structure and ground state.", "r²SCAN can choose the wrong magnetic order, or give one to a crystal that really has none."], "caution": "Some of these results are doubtful; see the notes after them.", "structure": {"cell": {"a": 5.608, "c": 13.484}, "sites": [["Sr", "6c", 0, 0, 0.2499], ["Zn", "3a", 0, 0, 0], ["Rh", "3b", 0, 0, 0.5], ["O", "18f", 0.0125, 0.458, 0.2482]], "relaxed_in": "r²SCAN", "starting_structure": "a calculated one from the Alexandria database"}, "values": {"anisotropy_constant_MJ_per_m3": 0.36, "anisotropy_energy_meV_per_magnetic_atom": 0.27, "easy_axis": "[0.84 −0.47 1]", "hard_axis": "[0.89 1 −0.01]", "direction_is_clear_of_the_known_error": null, "orbital_moments_μB": {"spins along [0.84 −0.47 1]": {"Rh": 0.011, "O": 0.006}, "spins along [1 −0.74 −0.30]": {"Rh": 0.012, "O": 0.006}}}, "ground_state": {"method": "r²SCAN", "program": "dft", "energy_above_hull_meV_per_atom": 0, "magnetic_order": "antiferromagnetic"}, "notes_on_the_results": {"notes": ["These values may be far off, even in sign, since it is an insulator whose Rh has a d orbital of the minority spin that is 56% full.", "In the calculated order, spins are opposed in 2/3 of the Rh–Rh pairs at 5.54 Å and in 2/3 at 5.61 Å. The real crystal's pattern can be another.", "Spin–orbit coupling is added to the collinear state by second variation. In r²SCAN the spin moments within atomic spheres are Rh ±1.24, O ±0.18 μB. Without spin–orbit coupling, and on a rough k-mesh, the gap is about 0.5 eV.", "The easiest direction comes out as [0.84 −0.47 1]. Spins along [1 −0.74 −0.30] cost 0.273 meV per magnetic atom more, and along [0.89 1 −0.01], the hardest, 0.430. The barrier between the first two is K = 0.357 MJ/m³. In our tests on insulators semilocal functionals have missed by as much as this K, so which direction is easiest is in some doubt. The order has less symmetry than the crystal, and this is for the domain whose spins are reversed by the shortest step along [211] and kept by that along [1 −1 −1].", "In meV per magnetic atom, the energy along [1 −0.74 −0.30] less that along [0.84 −0.47 1] is made of +0.280 from spin–orbit coupling in second variation and −0.007 from the dipolar fields between the atoms (without a sample's shape). Half the change in each element's spin–orbit energy is Sr −0.010, Zn +0.003, Rh +0.274, O +0.010. That splits what two elements cause together equally between them, and would add up to the first part if second order were exact.", "Orbital moments are means over a site's atoms, projected on orthogonalised (Löwdin) atomic orbitals, in second variation, and positive where parallel to the atom's spin.", "The dipolar part is summed over the spin density of the run without spin–orbit coupling. It leaves out each atom's field on itself, taking an atom to be all the points that lie nearest to it.", "In its projected form, r²SCAN sees the spin density only along the direction that is being tested, so a tilt of the spins away from that direction has no exchange field.", "The finest k-mesh has 512 points, with a smearing of 0.05 eV. The directions are compared by their free energies at that smearing. The PAW data and the cutoff, of 594 eV, are the defaults of the DFT code.", "The remaining notes are on the crystal's structure and ground state.", "Without a U, the gap in r²SCAN of a compound with moments on an open d shell can be several times too narrow.", "The ground state leaves out spin–orbit coupling, which is strong on Rh, and can change or remove the moments, and with them the order and any gap."]}, "run_times": {"this_property": ["r²SCAN single point (20 atoms, 64 k-points, spin-polarised): 53 s on 4 vCPUs (Intel Xeon).", "NumPy and SciPy, dipolar sum over the spin density: 18 s on 4 vCPUs (Intel Xeon).", "r²SCAN single point with force-theorem magnetic anisotropy, continued from the converged state, 2 runs (20 atoms, 64 k-points, spin-polarised): 3.3 min and 14 min (512-point k-mesh for the non-self-consistent bands) on 4 vCPUs (Intel Xeon).", "Together these used 76 vCPU-minutes."]}}